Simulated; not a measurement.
{"formula": "Bi3InSe6", "space_group": "R3m", "property": "second-order optical susceptibility", "method": {"name": "r²SCAN perturbation theory to third order, for the electrons at low frequency with the ions held, on the structure from r²SCAN+rVV10", "program": "The DFT code, with our own scripts for the figures over directions", "known_error": "In our tests on CdTe, ZnGeP₂, GaAs and ZnO, whose gaps in r²SCAN are under 1.5 eV, the largest entries were 1.2, 1.2, 1.35 and 3.2 times those measured with infrared light (ZnO's by Zu et al., arXiv:2304.14532), and a smaller entry was far rougher."}, "notes": ["The response has local fields but no excitons, and keeps r²SCAN's own gap, which is about 1.1 eV on its k-mesh, though a mesh can miss the band edges.", "d is half of χ⁽²⁾, in Voigt's notation with x along a and z along c. Symmetry, and Kleinman's at low frequency, gives the entries that aren't listed, and all change sign in the inverted crystal.", "A powder's d is Kurtz and Perry's root mean square over orientations, which ignores phase matching. The largest d is a size, without its sign.", "If spin–orbit coupling, which this response leaves out, makes the real gap narrower than r²SCAN's is without it, the electrons' response is probably larger, and if it closes or inverts the gap these values don't hold.", "Where a cation has a lone pair, as Pb, Bi and Sn can, r²SCAN can greatly overstate the polar distortion, as it did in PbTiO₃ and Sn₂P₂S₆.", "The tests that give the known error had no compound of Bi.", "The remaining notes are on the crystal's structure and ground state.", "The ground state's two gaps alone don't show whether spin–orbit coupling has inverted the bands.", "Without spin–orbit coupling, the gap in r²SCAN+rVV10 of a compound of Pb, Bi or Po can be far wider than the real one, as it is in PbTe and Bi₂Te₃.", "With spin–orbit coupling a gap in r²SCAN+rVV10 is usually too narrow, unless the bands are inverted, so it needn't be nearer the real one than the gap without."], "structure": {"cell": {"a": 4.096, "c": 58.049}, "sites": [["Bi", "3a", 0, 0, 0], ["Bi", "3a", 0, 0, 0.1028], ["Bi", "3a", 0, 0, 0.5035], ["In", "3a", 0, 0, 0.6023], ["Se", "3a", 0, 0, 0.1972], ["Se", "3a", 0, 0, 0.2994], ["Se", "3a", 0, 0, 0.4089], ["Se", "3a", 0, 0, 0.6936], ["Se", "3a", 0, 0, 0.803], ["Se", "3a", 0, 0, 0.9136]], "relaxed_in": "r²SCAN+rVV10", "starting_structure": "a calculated one from the Materials Project"}, "values": {"powder_d_pm_per_V": 15.1, "largest_d_with_pump_and_harmonic_polarised_alike_pm_per_V": 19.7, "light_polarised_for_that_d": "at θ = 45° from z and φ = 30° from x", "d_pm_per_V": {"d33": 17.4, "d31": 10.5, "d22": -6.91}, "refractive_indices_for_light_polarised": {"across c": 3.944, "along c": 3.247}, "miller_ratio_pm_per_V": 0.007}, "ground_state": {"method": "r²SCAN+rVV10", "program": "dft", "energy_above_hull_meV_per_atom": 4, "magnetic_order": "none"}, "notes_on_the_results": {"notes": ["Miller's ratio is the powder's d over the cube of the mean linear susceptibility. The run bounds its own numerical error at 0.11 pm/V in an entry of d."]}, "run_times": {"this_property": ["r²SCAN DFPT Raman tensors and χ⁽²⁾ with their ground state (10 atoms, 49 k-points, 784-point k-mesh for the density and further k-points of its own for the field's response): 46 min on 16 vCPUs (AMD EPYC)."]}}